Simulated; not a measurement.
{"formula": "Th2O(PO4)2", "space_group": "Cmce", "property": "orbital make-up of the electronic states", "method": {"name": "r²SCAN, with Löwdin's projections of the states", "program": "our DFT code", "known_error": "In our tests on 61 crystals, our DFT code and VASP agreed within 0.05 eV on a centre and 1 point on a share nine times in ten, but another choice of orbitals often changes a share by 10 to 60% of itself, and typically moves a centre by 0.1 eV, or by 0.3 for an early metal's d and 0.7 for a metal's p."}, "notes": ["Our DFT code projects the states on free atoms' orbitals, made orthogonal by Löwdin's method, and our own script averages over energy, so counts and shares are approximate.", "A shell's centre is the mean energy of the middle 80% of its filled states, over all its element's atoms, and its marks are the means around their 10% and 90% points. Its count includes its share of the bonds, so a formally empty shell has one too.", "What a shell has below the lowest energy that is counted, as in the 2s bands of N, O and F, is left out, so its count can be short.", "Energies are from the valence-band top, and states are counted down to −12 eV. A shell may have gaps between its marks, so its centre is a mean and needn't be a level. Weight in a distant band can pull a mark far out, and the centre too.", "The shares of the highest filled and the lowest empty state are means over any states that are degenerate with them. Those within 0.3 eV can differ, since a flatter band nearby can outweigh that state.", "In reality the 5f states of Th are much changed by spin–orbit coupling and by correlation, which are left out, so their figures are only a rough guide.", "The rest of the states lies in shells that aren't named, such as most elements' outer s, or in no orbital, as between the atoms. At the lowest empty state it is so large that the named shells are a poor description. Most metals' empty p shells aren't projected on, so their neighbours' counts and shares take in part of that weight.", "The d shell of Th is wide enough to take in part of the neighbours' states, so its weight in the filled states can be too high.", "The f shell of Th is empty in the free atom, so its count is mixed in from other states, and its weight in the filled states depends much on the projection.", "r²SCAN puts the empty f levels of Th too low, so their share of the lowest empty states can be too high.", "These states are calculated without spin–orbit coupling, which would split Th 5f and Th 6d.", "The remaining notes are on the crystal's structure and ground state.", "The gap in r²SCAN is typically 20 to 30% too narrow, by our tests."], "values": {"filled_shells": {"Th 6d": {"electrons_per_atom": 1.3, "centre_eV": -2.97, "lower_mark_eV": -6.1, "upper_mark_eV": -0.8}, "Th 5f": {"electrons_per_atom": 0.6, "centre_eV": -1.68, "lower_mark_eV": -5.1, "upper_mark_eV": -0.4}, "P 3p": {"electrons_per_atom": 1.0, "centre_eV": -4.85, "lower_mark_eV": -5.5, "upper_mark_eV": -2.7}, "O 2p": {"electrons_per_atom": 4.8, "centre_eV": -2.31, "lower_mark_eV": -5.5, "upper_mark_eV": -0.4}}, "shares_within_0.3_eV_of_the_valence_band_top_percent": {"O 2p": 92, "Th 5f": 3, "Th 6d": 2, "the rest": 4}, "shares_within_0.3_eV_of_the_conduction_band_bottom_percent": {"Th 5f": 91, "Th 6d": 4, "O 2p": 1, "P 3p": 1, "the rest": 4}, "shares_of_the_highest_filled_state_percent": {"O 2p": 88, "Th 5f": 2, "Th 6d": 2, "the rest": 7}, "shares_of_the_lowest_empty_state_percent": {"Th 5f": 47, "Th 6d": 3, "the rest": 49}}, "structure": {"cell": {"a": 7.219, "b": 9.266, "c": 12.915}, "sites": [["Th", "8f", 0, 0.2072, 0.0725], ["P", "8f", 0, 0.1104, 0.3595], ["O", "4a", 0, 0, 0], ["O", "8f", 0, 0.0519, 0.6236], ["O", "8f", 0, 0.1462, 0.2448], ["O", "16g", 0.167, 0.1822, 0.416]], "relaxed_in": "r²SCAN", "starting_structure": "a calculated one from the Materials Project"}, "ground_state": {"method": "r²SCAN", "program": "our DFT code", "energy_above_hull_meV_per_atom": 9, "magnetic_order": "none"}, "run_times": {"this_property": ["Our DFT code, r²SCAN single point with density of states (26 atoms, 75 k-points, 500-point k-mesh for the density of states): 41 s on 16 vCPUs (AMD EPYC)."]}}